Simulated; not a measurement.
{"reaction": "Sc(NMe2)3 + H2O → Sc(NMe2)2(OH) + HNMe2", "what": "Exchange of NMe2 in tris(dimethylamido)scandium with H2O, in the gas", "ligands": {"NMe2": "dimethylamido", "OH": "hydroxo"}, "about": "Each species is calculated as one uncharged molecule in vacuum, in its lowest form found, whatever its form in a real solid, liquid or vapour. Molecules are chosen to fill series, and some have never been made.", "series": ["Exchange of NMe2 in M(NMe2)3 with H2O, in the gas", "Exchange of X in ScX3 with H2O, in the gas"], "method": {"program": "The DFT code, in Gaussian basis sets, with all electrons and scalar relativity (X2C).", "structures": "Shapes, conformers and spins were searched with the learned potential OrbMol-v2. The lowest few of each spin were then relaxed in PBE0-D3(BJ), which also gave the harmonic vibrations. That used x2c-TZVPPall on C and H, and the energies' basis on other atoms.", "energies": "Single points on those structures, each with a search for lower electronic states, in x2c-TZVPPall (quadruple zeta from K on) with added diffuse functions, and with no counterpoise correction. Open shells are unrestricted, and so is a singlet where that lowers it. Each species has the spin that is lowest in ωB97M-V, which is the main method. ωB97M(2) is a double hybrid.", "CCSD(T)": "On restricted Hartree–Fock orbitals, in x2c-TZVPPall, plus MP2's change on going to x2c-QZVPPall with added diffuse functions. Hf to Hg instead have cc-pwCVTZ-PP and cc-pwCVQZ-PP, with core potentials. The valence is correlated, with any shells just under it, and the rest is frozen. It isn't extrapolated to a complete basis.", "thermal_terms": "An ideal gas at 1 bar, of rigid rotors with PBE0-D3(BJ)'s unscaled harmonic vibrations. The entropy of modes under about 100 cm⁻¹ is damped by Grimme's formula. Only one conformer counts, so entropies and free energies of floppy molecules are rough. All the methods share these terms, and the spin–orbit shift.", "charges_and_bond_orders": "Intrinsic charges and spin populations come from the DFT code's own form of intrinsic atomic orbitals, and bond orders are Wiberg–Mayer indices in similar orbitals.", "spin_orbit_coupling": "Only degenerate radicals' first-order lowering is counted, from their PBE0 orbitals, or for a free atom from the DFT code's built-in PBE atom."}, "check_against_measurements": "This reaction counts as unchecked, as the check had too few cases like it. On 30 measured exchange enthalpies (nearly all the mean, per ligand, of replacing all of a centre's halides, methyls or hydrides with HF or water), ωB97M-V is off by a mean of 5 kJ/mol (11%), and passes the marks that were set beforehand.", "check_of_the_search": "Of 139 random reactions that were searched again, with 2.5 times the effort and other random starts, 0 of 263 species and 2 of 32 saddles came out over 4 kJ/mol lower. The largest fall in a barrier was 41 kJ/mol (13%). The reaction enthalpies moved by a mean of 0.1 kJ/mol (0.04%). That leaves out 1 whose repeat hadn't ended.", "doubts": ["Some of these results are doubtful; see the notes after them."], "products_less_reactants": {"enthalpy_at_298_K_kJ_per_mol": {"ωB97M-V": -75.5, "PBE0-D3(BJ)": -68.6, "r²SCAN-D4": -71.7, "ωB97M(2)": -75.0, "CCSD(T)": -70.2}, "agreement": "The 5 values agree on its sign. They span 7 kJ/mol, or 9% of ωB97M-V's.", "its_parts_kJ_per_mol": {"ωB97M-V electronic energy": -78.4, "spin–orbit shift": 0.0, "PBE0-D3(BJ) zero-point energy": 5.6, "heating to 298 K": -2.7}, "PBE0-D3(BJ)_entropy_at_298_K_J_per_mol_K": 37, "ωB97M-V_Gibbs_energy_at_1_bar_kJ_per_mol": {"298 K": -87, "500 K": -95, "700 K": -103}, "D3(BJ)_dispersion's_part_of_PBE0's_value_kJ_per_mol": 9.6}, "barrier": {"path": "One step, in the reactant's spin, in which one molecule of the co-reactant binds to the centre, and passes a hydrogen to the leaving ligand's donor atom. No other mechanism was searched, and one may be faster. Any complex of the two reactants isn't calculated here. Where a Lewis acid meets a base such as NH3 or H2O, the barrier from their complex can be higher by 100 kJ/mol or more.", "search": "It's the lowest found in 32 tries with the learned potential OrbMol-v2, refined in ωB97M-V. Only the potential's own saddle, which lies close by, was followed downhill to both sides.", "check_against_measurements": "This kind of step is unchecked, as the check had no such case. A check on 9 measured activation energies (of β-hydride elimination from alkyls of B, Al and Ga, and of the decay of SiH4, Si2H6 and GeH4) missed its marks, as only 5 gave a saddle in PBE0. With ωB97M-V added for such saddles, 9 of the same cases give one, and ωB97M-V is off by a mean of 10 kJ/mol (6.3%), and most on Si2H6, whose saddle lies under its products. Its changes between like molecules are 83% off, and too few are clear for a verdict.", "notes": ["PBE0-D3(BJ) gave no saddle here that could be followed down to both sides, so for this barrier the structures and vibrations of the saddle and the reactants are ωB97M-V's.", "The saddle lies below the separate reactants, which first bind to each other.", "In enthalpy the saddle lies below the separate products, so parting those takes more than this barrier."], "from_the_separate_reactants_to_the_saddle_without_tunnelling": {"enthalpy_at_298_K_kJ_per_mol": {"ωB97M-V": -85.9, "PBE0-D3(BJ)": -89.2, "r²SCAN-D4": -92.3, "ωB97M(2)": -87.7, "CCSD(T)": -90.8}, "agreement": "The 5 values agree on its sign. They span 6 kJ/mol, or 7% of ωB97M-V's.", "its_parts_kJ_per_mol": {"ωB97M-V electronic energy": -82.0, "spin–orbit shift": 0.0, "ωB97M-V zero-point energy": 1.2, "heating to 298 K": -5.1}, "ωB97M-V_entropy_at_298_K_J_per_mol_K": -143, "ωB97M-V_Gibbs_energy_at_1_bar_kJ_per_mol": {"298 K": -43, "500 K": -14, "700 K": 16}, "D3(BJ)_dispersion's_part_of_PBE0's_value_kJ_per_mol": -10.0}, "saddle_in_ωB97M-V_with_PBE0's_charges_and_orders": {"imaginary_wavenumber_cm⁻¹": 404, "breaking": [{"bond": "O–H", "length_Å": 1.084, "order": 0.54}, {"bond": "Sc–N", "length_Å": 2.137, "order": 0.54}], "forming": [{"bond": "N–H", "length_Å": 1.537, "order": 0.27}, {"bond": "Sc–O", "length_Å": 2.189, "order": 0.33}], "moving_hydrogen's_intrinsic_charge_e": 0.35, "centre's_intrinsic_charge_e": 1.33, "atoms_Å": "Sc 0.000 0.000 0.000; C 3.154 0.232 -0.366; N 2.053 -0.580 0.123; C 2.494 -1.450 1.202; H 3.576 0.867 0.424; H 2.822 0.889 -1.170; H 3.975 -0.385 -0.756; H 1.676 -2.093 1.539; H 3.317 -2.106 0.889; H 2.848 -0.886 2.075; C -1.163 2.820 -0.679; N -0.361 1.670 -1.031; C 0.243 1.831 -2.338; H -1.607 2.694 0.310; H -1.981 2.987 -1.394; H -0.566 3.742 -0.655; H 0.928 2.690 -2.377; H -0.511 1.983 -3.123; H 0.817 0.942 -2.619; C -0.870 -0.708 2.949; N -1.159 -0.256 1.608; C -2.556 0.109 1.469; H -1.104 0.061 3.698; H -1.449 -1.603 3.218; H 0.188 -0.956 3.058; H -2.772 0.458 0.454; H -3.226 -0.738 1.671; H -2.841 0.919 2.155; O 0.355 -1.685 -1.351; H 1.310 -1.472 -0.885; H 0.134 -2.617 -1.342"}}, "rates": {"method": "Transition-state theory for this one path, with no tunnelling or recrossing, for a free precursor molecule in 100 Pa of the co-reactant. It's capped where the step or its reverse would outrun the collisions of hard spheres 5 Å across. Where the two bind by over about 90 kJ/mol, most of the precursor can be held as their complex, and reacts more slowly than this. It's the forward rate alone, in the high-pressure limit, so a small molecule at a reactor's pressure can be far slower, and a surface far faster. The rates aren't checked against measurements, and an error of 10 kJ/mol changes one 8-fold at 300 °C. The methods share their entropies, whose error can be tenfold too, and isn't in the spread.", "200 °C": "In every method it's at the cap that the reactants' meeting sets, 10^7.0 per s, so the energies don't limit it.", "300 °C": "In every method it's at the cap that the reactants' meeting sets, 10^6.9 per s, so the energies don't limit it.", "400 °C": "In every method it's at the cap that the reactants' meeting sets, 10^6.9 per s, so the energies don't limit it."}, "species": [{"species": "Sc(NMe2)3", "name": "tris(dimethylamido)scandium", "formula": "C6H18N3Sc", "spin": "singlet", "starts_relaxed": {"by the learned potential": 32, "by DFT, until clearly higher": 1}, "in_PBE0-D3(BJ)": {"bonds_to_the_centre": [{"ligand": "NMe2", "count": 3, "distances_Å": {"Sc–N": 2.002}, "bond_order": 0.87, "relaxed_force_constant_N_per_m": 249, "ligand's_intrinsic_charge_e": -0.44}], "angles_degrees": {"N–Sc–N": [120]}, "centre's_charge_e": {"intrinsic": 1.33, "Bader": 1.96}, "dipole_moment_D": 0.0, "highest_filled_level_eV": -5.62, "orbital_gap_eV": 4.54, "zero_point_energy_kJ_per_mol": 638.2, "entropy_at_298_K_J_per_mol_K": 514, "strongest_harmonic_infrared_bands_[cm⁻¹,km/mol]": [[572, 254], [985, 449], [2952, 849], [2979, 336], [3073, 206]], "atoms_Å": "Sc 0.000 0.000 0.000; C 2.988 -0.201 -0.619; N 1.843 -0.782 0.034; C 2.196 -2.002 0.711; H 3.797 0.023 0.093; H 2.726 0.741 -1.112; H 3.414 -0.866 -1.386; H 1.322 -2.458 1.185; H 2.615 -2.750 0.020; H 2.950 -1.840 1.498; C -1.607 2.252 -1.295; N -0.480 1.360 -1.390; C 0.252 1.579 -2.611; H -2.148 2.105 -0.355; H -2.327 2.105 -2.116; H -1.299 3.308 -1.327; H 0.661 2.600 -2.676; H -0.379 1.433 -3.501; H 1.093 0.884 -2.698; C -1.049 -1.242 2.592; N -1.360 -0.580 1.352; C -2.781 -0.390 1.209; H -1.410 -0.674 3.464; H -1.502 -2.244 2.657; H 0.032 -1.364 2.716; H -3.023 0.088 0.255; H -3.328 -1.345 1.237; H -3.201 0.240 2.009"}}, {"species": "H2O", "name": "water", "formula": "H2O", "smiles": "O", "spin": "singlet"}, {"species": "Sc(NMe2)2(OH)", "name": "bis(dimethylamido)(hydroxo)scandium", "formula": "C4H13N2OSc", "spin": "singlet", "starts_relaxed": {"by the learned potential": 32, "by DFT, until clearly higher": 1}, "in_PBE0-D3(BJ)": {"bonds_to_the_centre": [{"ligand": "NMe2", "count": 2, "distances_Å": {"Sc–N": 1.998}, "bond_order": 0.88, "relaxed_force_constant_N_per_m": 239, "ligand's_intrinsic_charge_e": -0.44}, {"ligand": "OH", "count": 1, "distances_Å": {"Sc–O": 1.881}, "bond_order": 0.9, "relaxed_force_constant_N_per_m": 329, "ligand's_intrinsic_charge_e": -0.5}], "angles_degrees": {"N–Sc–N": [122], "N–Sc–O": [119]}, "centre's_charge_e": {"intrinsic": 1.38, "Bader": 2.02}, "dipole_moment_D": 0.25, "highest_filled_level_eV": -5.77, "orbital_gap_eV": 4.64, "zero_point_energy_kJ_per_mol": 457.5, "entropy_at_298_K_J_per_mol_K": 469, "strongest_harmonic_infrared_bands_[cm⁻¹,km/mol]": [[322, 190], [700, 241], [986, 265], [2957, 543], [2985, 226]], "atoms_Å": "Sc 0.000 0.000 0.000; C -1.805 -2.375 -0.861; N -0.794 -1.403 -1.180; C -0.353 -1.547 -2.547; H -1.442 -3.406 -0.995; H -2.132 -2.282 0.179; H -2.698 -2.268 -1.495; H 0.419 -0.810 -2.789; H -1.179 -1.407 -3.262; H 0.070 -2.544 -2.742; C 0.013 1.284 2.714; N -0.640 0.314 1.866; C -1.739 -0.312 2.553; H 0.420 0.823 3.627; H -0.676 2.078 3.037; H 0.845 1.763 2.190; H -2.493 0.422 2.876; H -2.248 -1.035 1.911; H -1.411 -0.850 3.456; O 1.402 1.063 -0.666; H 2.108 1.592 -1.017"}}, {"species": "HNMe2", "name": "dimethylamine", "formula": "C2H7N", "smiles": "CNC", "spin": "singlet"}], "notes_on_the_results": {"doubts": ["In PBE0-D3(BJ), Sc(NMe2)2(OH) keeps 1 stray imaginary mode, of up to 58i cm⁻¹, which pushing the atoms that way didn't remove."]}, "run_times": ["search over shapes, conformers and spins, with the learned potential OrbMol-v2, 4 runs (3 to 28 atoms): 13 to 328 s each on 4 vCPUs (AMD EPYC).", "PBE0-D3(BJ) relaxations and vibrations, in the DFT code (28 atoms): 243 s on 16 vCPUs (AMD EPYC).", "single points in four functionals, with PBE0's charges and bond orders, in the DFT code, 3 runs (28 to 31 atoms): 143 to 178 s each on 16 vCPUs (AMD EPYC).", "PBE0-D3(BJ) relaxations and vibrations, in the DFT code, 2 runs (3 to 10 atoms): 7 to 17 s each on 4 vCPUs (AMD EPYC).", "single points in four functionals, with PBE0's charges and bond orders, in the DFT code, 3 runs (3 to 10 atoms): 9 to 28 s each on 4 vCPUs (AMD EPYC).", "PBE0-D3(BJ) relaxations and vibrations, in the DFT code (21 atoms): 282 s on 8 vCPUs (AMD EPYC).", "single points in four functionals, with PBE0's charges and bond orders, in the DFT code (21 atoms): 164 s on 8 vCPUs (Intel Xeon).", "CCSD(T) in a triple-zeta basis, and MP2 in a quadruple-zeta one, in the DFT code, 3 runs (28 to 31 atoms): 41 to 57 s each on one H200.", "CCSD(T) in a triple-zeta basis, and MP2 in a quadruple-zeta one, in the DFT code, 2 runs (3 atoms): 3 to 4 s each on 4 vCPUs (AMD EPYC).", "CCSD(T) in a triple-zeta basis, and MP2 in a quadruple-zeta one, in the DFT code (21 atoms): 366 s on 32 vCPUs (AMD EPYC).", "CCSD(T) in a triple-zeta basis, and MP2 in a quadruple-zeta one, in the DFT code (10 atoms): 11 s on 8 vCPUs (AMD EPYC).", "search for the saddle point, with the learned potential OrbMol-v2 (31 atoms): 1,564 s on 4 vCPUs (AMD EPYC).", "PBE0-D3(BJ) saddle search and vibrations, in the DFT code (31 atoms): 519 s on 16 vCPUs (AMD EPYC).", "ωB97M-V saddle search, relaxations and vibrations, in the DFT code (31 atoms): 547 s on 16 vCPUs (AMD EPYC)."]}